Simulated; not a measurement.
{"formula": "RbHg2F", "space_group": "Cmcm", "property": "band gap", "method": {"name": "HSE06, without phonons or spin–orbit coupling, but for the values that name the coupling", "program": "dft", "known_error": "In our tests on 27 semiconductors to which it gave under 1 eV, HSE06 missed the measured gap by 0.2 eV on average."}, "notes": ["HSE06's band edges were sought on its k-mesh, at points where the ground state's bands lie at or near their edges, and where its own levels pointed to a narrower gap. So a place that symmetry doesn't fix is usually taken from those bands, and is only rough.", "The change that spin–orbit coupling makes to the gap is from HSE06 made self-consistent with it.", "In our tests on 16 gaps under 4 eV, HSE06 with the coupling was 0.2 eV narrower than measured on average, and it can be 1 eV narrower in an ionic crystal.", "Coordinates of k are in the reciprocal axes of the conventional cell."], "caution": "The crystal's structure or ground state is in some doubt; see the notes after the results.", "structure": {"cell": {"a": 3.84, "b": 30.087, "c": 3.832}, "sites": [["Rb", "4c", 0, 0.2034, 0.25], ["Hg", "4c", 0, 0.5985, 0.25], ["Hg", "4c", 0, 0.9583, 0.25], ["F", "4c", 0, 0.2955, 0.25]], "relaxed_in": "r²SCAN+rVV10", "starting_structure": "a calculated one from the Alexandria database"}, "values": {"band_gap_eV": 0.48, "gap_type": "indirect", "valence_top_at": "near k = (0.18, 0, 0)", "conduction_bottom_at": "near k = (0, 0, 0.4)", "least_direct_gap_eV": 1.31, "least_direct_gap_at": "near k = (0.31, 0, 0)", "band_gap_with_spin_orbit_eV": 0.39, "least_direct_gap_with_spin_orbit_eV": 1.24}, "ground_state": {"method": "r²SCAN+rVV10", "program": "dft", "energy_above_hull_meV_per_atom": 132, "band_gap_eV": 0.45, "band_gap_with_spin_orbit_eV": 0.37, "magnetic_order": "none"}, "notes_on_the_results": {"notes": ["The remaining notes are on the crystal's structure and ground state.", "The crystal's strongest bonds, judged by their lengths, formed layers before its relaxation, and now form a three-dimensional network."]}, "run_times": {"this_property": ["HSE06 single point with band energies, 2 runs (8 atoms): 16 s (25 k-points, bands at 3 k-points) and 32 s (100 k-points, bands at 8 k-points) on 16 vCPUs (Intel Xeon).", "HSE06+SOC single point with band energies (8 atoms, 25 k-points, bands at 3 k-points): 78 s on 16 vCPUs (Intel Xeon).", "Together these used 34 vCPU-minutes."]}}